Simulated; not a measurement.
{"material": "TiAl(101) on CoSi₂(111) (fluorite structure)", "family": "metal films on ceramics with which they would react", "design": {"metal": "TiAl(101)", "substrate": "CoSi2(111)"}, "interface": "TiAl(101) on CoSi₂(111) (fluorite structure)", "metal_structure": "L1₀", "model": "A clean film on a clean face, at 0 K. It is strained to a common cell with at least six of its atoms to a layer, and never to a smaller one or a multiple of that, even where the two lattices match, so it usually meets the face at many different sites. The work of adhesion is the work to part them, or twice the metal's surface energy if that is less. The contact angle follows from it by the Young–Dupré equation.", "method": "r²SCAN+rVV10 with PAW at 450 eV, in the DFT code. The learned potential PET-MAD searched for the face's reconstruction and the film's placing, and DFT relaxed the lowest that it found, with the ceramic's lower half held and the film's outer layers rigid. There is no dipole correction. Each material's crystal and surface energy, and an insulator's band edges, were calculated once beforehand, and aren't among this design's timed runs.", "check_against_measurements": {"summary": "This method failed its check. On 45 pairs that would react, changes in the work of adhesion were 1.3 J/m² from those of liquid drops, mostly read at second hand, where 0.45 was allowed and predicting none gives 0.94. Under half of the large changes had the right sign. The drops' works were divided by 0.78, for temperature. A real drop lies on the products of its reaction, while this film lies on the unreacted crystal. The angle was not scored, and the height and any barrier are unchecked.", "properties": {}}, "warnings": ["The film is perfectly ordered, and none of its elements is let gather at a face. Its contact angle is only formal."], "work_of_adhesion_J_per_m2": 3.37, "work_to_part_J_per_m2": 3.37, "work_to_part_before_sides_relax_J_per_m2": 3.83, "work_to_part_by_PET_MAD_J_per_m2": 2.75, "given_back_as_sides_relax_J_per_m2": {"film": 0.2, "ceramic": 0.26}, "contact_angle_degrees": 50, "metal_surface_energy_J_per_m2": 2.05, "ceramic_surface_energy_mean_of_both_faces_J_per_m2": 1.98, "first_layer_above_highest_ceramic_atom_angstrom": 2.02, "first_layer_to_nearest_ceramic_atom": {"Al–Si": {"least_angstrom": 2.39, "mean_angstrom": 2.53, "film_atoms": 7, "film_atoms_near_the_least": 7, "near_means_within_angstrom": 0.35}, "Al–Co": {"least_angstrom": 2.63, "mean_angstrom": 2.79, "film_atoms": 7, "film_atoms_near_the_least": 7, "near_means_within_angstrom": 0.35}, "Ti–Si": {"least_angstrom": 2.41, "mean_angstrom": 2.54, "film_atoms": 7, "film_atoms_near_the_least": 6, "near_means_within_angstrom": 0.35}, "Ti–Co": {"least_angstrom": 2.79, "mean_angstrom": 2.92, "film_atoms": 7, "film_atoms_near_the_least": 7, "near_means_within_angstrom": 0.35}}, "in_the_top_angstrom_of_a_cell_of_the_bare_face": "1 Si and 1 Co", "area_angstrom2": 97.6, "film_principal_strains": [0.011, -0.0038], "angle_as_laid_between_film_shortest_in_plane_bond_and_face_shortest_repeat_degrees": 19.1, "k_mesh": [4, 2, 1], "crystals": ["CoSi₂ is indexed in Fm-3m, with a = 5.308 Å, as DFT relaxed it. It started from the Crystallography Open Database's entry 1008148, which PET-MAD relaxed first.", "TiAl is indexed in P4/mmm, with a = 2.806 Å, c = 4.057 Å, as DFT relaxed it. It started from the Materials Project's entry mp-1953, which PET-MAD relaxed first."], "structure_relaxed_by_PET_MAD": {"cell_angstrom": [[7.506, 0.0, 0.0], [0.0, 13.001, 0.0], [0.0, 0.0, 27.404]], "elements": ["Si", "Si", "Si", "Si", "Si", "Si", "Si", "Si", "Co", "Co", "Co", "Co", "Co", "Co", "Co", "Co", "Si", "Si", "Si", "Si", "Si", "Si", "Si", "Si", "Si", "Si", "Si", "Si", "Si", "Si", "Si", "Si", "Co", "Co", "Co", "Co", "Co", "Co", "Co", "Co", "Si", "Si", "Si", "Si", "Si", "Si", "Si", "Si", "Si", "Si", "Si", "Si", "Si", "Si", "Si", "Si", "Co", "Co", "Co", "Co", "Co", "Co", "Co", "Co", "Si", "Si", "Si", "Si", "Si", "Si", "Si", "Si", "Ti", "Ti", "Ti", "Ti", "Ti", "Ti", "Ti", "Al", "Al", "Al", "Al", "Al", "Al", "Al", "Ti", "Ti", "Ti", "Ti", "Ti", "Ti", "Ti", "Al", "Al", "Al", "Al", "Al", "Al", "Al", "Ti", "Ti", "Ti", "Ti", "Ti", "Ti", "Ti", "Al", "Al", "Al", "Al", "Al", "Al", "Al", "Ti", "Ti", "Ti", "Ti", "Ti", "Ti", "Ti", "Al", "Al", "Al", "Al", "Al", "Al", "Al"], "positions_angstrom": [[3.758, 8.673, 5.5], [5.635, 11.924, 5.5], [3.758, 2.173, 5.5], [5.635, 5.423, 5.5], [0.005, 8.673, 5.5], [1.881, 11.924, 5.5], [0.005, 2.173, 5.5], [1.881, 5.423, 5.5], [1.884, 7.591, 6.154], [3.76, 10.841, 6.154], [1.884, 1.09, 6.154], [3.76, 4.341, 6.154], [5.637, 7.591, 6.154], [0.007, 10.841, 6.154], [5.637, 1.09, 6.154], [0.007, 4.341, 6.154], [0.008, 6.508, 6.939], [1.884, 9.758, 6.939], [0.008, 0.007, 6.939], [1.884, 3.257, 6.939], [3.761, 6.508, 6.939], [5.638, 9.758, 6.939], [3.761, 0.007, 6.939], [5.638, 3.257, 6.939], [1.877, 7.584, 8.44], [3.753, 10.834, 8.44], [1.877, 1.084, 8.44], [3.753, 4.334, 8.44], [5.63, 7.584, 8.44], [0.0, 10.834, 8.44], [5.63, 1.084, 8.44], [0.0, 4.334, 8.44], [0.0, 6.501, 9.237], [1.877, 9.751, 9.237], [0.0, 0.0, 9.237], [1.877, 3.25, 9.237], [3.753, 6.501, 9.237], [5.63, 9.751, 9.237], [3.753, 0.0, 9.237], [5.63, 3.25, 9.237], [3.768, 8.671, 10.016], [5.616, 11.912, 9.959], [3.752, 2.173, 10.03], [5.65, 5.41, 10.027], [0.024, 8.672, 10.011], [1.861, 11.912, 9.959], [-0.018, 2.176, 10.043], [1.88, 5.417, 9.855], [7.546, 6.52, 11.5], [1.935, 9.73, 11.496], [7.421, 13.02, 11.499], [1.843, 3.204, 11.515], [3.87, 6.524, 11.5], [5.696, 9.715, 11.496], [3.672, 13.01, 11.477], [5.583, 3.264, 11.572], [3.881, 8.685, 12.417], [5.5, 11.855, 12.263], [3.704, 2.125, 12.461], [5.652, 5.411, 12.48], [0.162, 8.679, 12.404], [1.77, 11.939, 12.231], [-0.104, 2.199, 12.52], [1.949, 5.42, 12.045], [2.041, 7.439, 12.913], [3.597, 10.878, 12.854], [1.782, 1.065, 12.889], [3.657, 4.362, 12.927], [5.786, 7.604, 12.917], [-0.088, 10.877, 12.883], [5.574, 0.947, 12.883], [0.185, 4.48, 12.955], [6.385, 9.203, 14.884], [8.739, 11.108, 14.992], [10.93, 12.923, 14.574], [7.497, 16.601, 15.204], [12.911, 14.828, 15.139], [9.548, 18.413, 14.921], [11.693, 20.226, 14.877], [11.221, 9.95, 15.096], [13.537, 12.015, 14.837], [8.077, 13.887, 15.038], [12.382, 17.54, 15.075], [10.252, 15.682, 14.867], [6.88, 19.337, 14.942], [8.972, 8.256, 15.106], [11.814, 11.678, 17.177], [6.476, 13.506, 17.268], [8.56, 15.402, 17.341], [12.818, 19.085, 17.271], [10.677, 17.223, 17.279], [7.437, 7.939, 17.275], [9.619, 9.8, 17.308], [12.304, 8.855, 17.263], [6.959, 10.725, 17.244], [9.172, 12.615, 17.257], [13.363, 16.304, 17.377], [11.224, 14.433, 17.251], [8.015, 18.202, 17.326], [10.141, 20.02, 17.277], [12.819, 10.449, 19.596], [7.457, 12.307, 19.596], [9.602, 14.164, 19.596], [6.385, 17.879, 19.596], [11.747, 16.021, 19.596], [8.53, 19.736, 19.596], [10.674, 8.592, 19.596], [13.355, 7.663, 19.596], [7.993, 9.521, 19.596], [10.138, 11.378, 19.596], [6.921, 15.093, 19.596], [12.283, 13.235, 19.596], [9.066, 16.95, 19.596], [11.21, 18.807, 19.596], [6.354, 9.247, 21.904], [8.498, 11.105, 21.904], [10.643, 12.962, 21.904], [7.426, 16.676, 21.904], [12.788, 14.819, 21.904], [9.571, 18.534, 21.904], [11.715, 20.391, 21.904], [11.179, 10.176, 21.904], [13.324, 12.033, 21.904], [7.962, 13.891, 21.904], [12.252, 17.605, 21.904], [10.107, 15.748, 21.904], [6.89, 19.462, 21.904], [9.034, 8.319, 21.904]]}, "structure_relaxed_by_DFT": {"cell_angstrom": [[7.506, 0.0, 0.0], [0.0, 13.001, 0.0], [0.0, 0.0, 27.404]], "elements": ["Si", "Si", "Si", "Si", "Si", "Si", "Si", "Si", "Co", "Co", "Co", "Co", "Co", "Co", "Co", "Co", "Si", "Si", "Si", "Si", "Si", "Si", "Si", "Si", "Si", "Si", "Si", "Si", "Si", "Si", "Si", "Si", "Co", "Co", "Co", "Co", "Co", "Co", "Co", "Co", "Si", "Si", "Si", "Si", "Si", "Si", "Si", "Si", "Si", "Si", "Si", "Si", "Si", "Si", "Si", "Si", "Co", "Co", "Co", "Co", "Co", "Co", "Co", "Co", "Si", "Si", "Si", "Si", "Si", "Si", "Si", "Si", "Ti", "Ti", "Ti", "Ti", "Ti", "Ti", "Ti", "Al", "Al", "Al", "Al", "Al", "Al", "Al", "Ti", "Ti", "Ti", "Ti", "Ti", "Ti", "Ti", "Al", "Al", "Al", "Al", "Al", "Al", "Al", "Ti", "Ti", "Ti", "Ti", "Ti", "Ti", "Ti", "Al", "Al", "Al", "Al", "Al", "Al", "Al", "Ti", "Ti", "Ti", "Ti", "Ti", "Ti", "Ti", "Al", "Al", "Al", "Al", "Al", "Al", "Al"], "positions_angstrom": [[3.758, 8.673, 5.5], [5.635, 11.924, 5.5], [3.758, 2.173, 5.5], [5.635, 5.423, 5.5], [0.005, 8.673, 5.5], [1.881, 11.924, 5.5], [0.005, 2.173, 5.5], [1.881, 5.423, 5.5], [1.884, 7.591, 6.154], [3.76, 10.841, 6.154], [1.884, 1.09, 6.154], [3.76, 4.341, 6.154], [5.637, 7.591, 6.154], [0.007, 10.841, 6.154], [5.637, 1.09, 6.154], [0.007, 4.341, 6.154], [0.008, 6.508, 6.939], [1.884, 9.758, 6.939], [0.008, 0.007, 6.939], [1.884, 3.257, 6.939], [3.761, 6.508, 6.939], [5.638, 9.758, 6.939], [3.761, 0.007, 6.939], [5.638, 3.257, 6.939], [1.877, 7.584, 8.44], [3.753, 10.834, 8.44], [1.877, 1.084, 8.44], [3.753, 4.334, 8.44], [5.63, 7.584, 8.44], [0.0, 10.834, 8.44], [5.63, 1.084, 8.44], [0.0, 4.334, 8.44], [0.0, 6.501, 9.237], [1.877, 9.751, 9.237], [0.0, 0.0, 9.237], [1.877, 3.25, 9.237], [3.753, 6.501, 9.237], [5.63, 9.751, 9.237], [3.753, 0.0, 9.237], [5.63, 3.25, 9.237], [3.764, 8.672, 10.038], [5.624, 11.908, 9.958], [3.753, 2.17, 10.044], [5.65, 5.404, 10.048], [0.024, 8.677, 10.033], [1.861, 11.908, 9.972], [-0.021, 2.175, 10.062], [1.87, 5.416, 9.828], [7.547, 6.524, 11.496], [1.937, 9.732, 11.49], [7.428, 13.025, 11.486], [1.848, 3.205, 11.494], [3.888, 6.534, 11.508], [5.692, 9.737, 11.494], [3.675, 13.015, 11.465], [5.596, 3.265, 11.551], [3.895, 8.687, 12.462], [5.513, 11.885, 12.25], [3.701, 2.128, 12.476], [5.666, 5.406, 12.534], [0.162, 8.693, 12.442], [1.784, 11.942, 12.254], [-0.091, 2.203, 12.546], [1.971, 5.43, 12.019], [2.039, 7.445, 12.885], [3.62, 10.878, 12.824], [1.788, 1.065, 12.874], [3.665, 4.355, 12.907], [5.802, 7.613, 12.915], [-0.1, 10.881, 12.886], [5.569, 0.964, 12.86], [0.227, 4.467, 12.921], [6.394, 9.172, 14.88], [8.752, 11.088, 14.962], [10.955, 12.908, 14.512], [7.474, 16.626, 15.16], [12.902, 14.839, 15.104], [9.554, 18.408, 14.897], [11.692, 20.21, 14.822], [11.242, 9.949, 15.051], [13.523, 12.006, 14.827], [8.056, 13.906, 14.99], [12.364, 17.555, 15.055], [10.241, 15.673, 14.856], [6.866, 19.351, 14.924], [8.973, 8.256, 15.062], [11.812, 11.659, 17.135], [6.483, 13.492, 17.218], [8.545, 15.42, 17.312], [12.819, 19.095, 17.254], [10.685, 17.216, 17.237], [7.445, 7.936, 17.246], [9.618, 9.797, 17.265], [12.301, 8.853, 17.223], [6.955, 10.725, 17.199], [9.167, 12.62, 17.206], [13.36, 16.306, 17.329], [11.223, 14.43, 17.21], [8.016, 18.201, 17.283], [10.144, 20.017, 17.227], [12.817, 10.453, 19.541], [7.456, 12.31, 19.541], [9.6, 14.168, 19.541], [6.383, 17.882, 19.541], [11.745, 16.025, 19.541], [8.528, 19.74, 19.541], [10.672, 8.596, 19.541], [13.353, 7.667, 19.541], [7.992, 9.524, 19.541], [10.136, 11.382, 19.541], [6.919, 15.096, 19.541], [12.281, 13.239, 19.541], [9.064, 16.954, 19.541], [11.209, 18.811, 19.541], [6.352, 9.251, 21.849], [8.497, 11.108, 21.849], [10.641, 12.966, 21.849], [7.424, 16.68, 21.849], [12.786, 14.823, 21.849], [9.569, 18.538, 21.849], [11.714, 20.395, 21.849], [11.177, 10.18, 21.849], [13.322, 12.037, 21.849], [7.96, 13.894, 21.849], [12.25, 17.609, 21.849], [10.105, 15.752, 21.849], [6.888, 19.466, 21.849], [9.033, 8.322, 21.849]]}, "notes_on_the_results": {"warnings": ["By PET-MAD's energies of known phases, these two would react, by 0.21 eV an atom. This is their contact before any new phase has grown."]}, "run_times": ["search of a film's placings with PET-MAD (128 atoms): 123 s on 16 vCPUs (AMD EPYC).", "r²SCAN+rVV10 relaxation of a slab, 5 runs (56 to 128 atoms): 30 to 239 s each on 16 vCPUs (AMD EPYC, Intel Xeon)."]}